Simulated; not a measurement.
{"formula": "AgNi2Te3", "space_group": "P-3m1", "property": "relaxed structure and formation energy", "method": {"name": "r²SCAN", "program": "dft", "known_error": "On compounds other than oxides and halides in our tests, it missed measured formation enthalpies by 0.06 eV per atom and volumes by 1.6% on average. Its competing phases and elements may have used any of our builds. Put on one zero, their energies agreed within 0.13 meV per atom in nine of ten, but about one magnetic run in fifty ended in another state."}, "notes": ["A learned potential took the relaxation's first steps, and DFT finished it. No distortion of lower symmetry was looked for, except any that an order of spins or orbitals brings, so the crystal may be unstable against one.", "The values with spin–orbit coupling rest on a further run, with no atom moved. All the others leave it out.", "The hull is built from a list of measured and predicted phases of these elements, in the same method. Most of those were relaxed by a learned potential and then loosely by DFT, which in a few left the potential's cell as it was.", "In our tests the cohesive energies of 22 transition metals missed by 0.4 eV per atom on average, and a compound carries its elements' errors in proportion.", "The states at the Fermi level are averaged over about 0.1 eV.", "A label such as Ni1 counts that element's sites, in the structure's order.", "The formation energy is relative to fcc Ag, ferromagnetic fcc Ni and trigonal Te.", "Our list of phases has no other structure of this formula, so none was compared.", "r²SCAN puts Cu's and Ag's filled d levels too high, so such a compound's gap is typically 0.6 to 1.1 eV too narrow, and can close."], "values": {"formation_energy_eV_per_atom": -0.118, "energy_above_hull_meV_per_atom": 71, "cohesive_energy_eV_per_atom": 3.28, "band_gap_eV": 0.0, "states_at_fermi_level_per_eV_per_atom": 0.22, "unenhanced_sommerfeld_coefficient_mJ_per_K2_per_mol_of_atoms": 0.52, "density_g_per_cm3": 7.6, "volume_Å3_per_atom": 22.14, "magnetic_order": "none", "formation_energy_with_spin_orbit_eV_per_atom": -0.111, "band_gap_with_spin_orbit_eV": 0.0, "states_at_fermi_level_with_spin_orbit_per_eV_per_atom": 0.24, "dimensions_of_bonding": 3, "is_polar": false, "nearest_neighbours_Å": {"Ni–Te": 2.48, "Ag–Ni": 2.74}, "neighbours": {"Ag": "3 Ni at 2.74 Å and 3 Te at 3.19 Å [3 more Te at 3.55 Å]", "Ni1": "6 Te at 2.62 Å [NiTe₆ octahedron, angles 80 to 100°]", "Ni2": "4 Te at 2.48 Å and 2 Ag at 2.74 Å", "Te": "3 Ni (2 at 2.48 and 1 at 2.62 Å) and 1 Ag at 3.19 Å"}, "shortest_distances_of_other_pairs_Å": {"Ni–Ni": 3.82}, "lowest_mixture_of_other_formulas": [{"formula": "Ni3Te4", "space_group": "Fd-3m", "share_of_atoms": 0.778, "formation_energy_eV_per_atom": -0.221, "structure_is_by_analogy": true}, {"formula": "Ag2Te", "space_group": "P2_1/c", "share_of_atoms": 0.167, "formation_energy_eV_per_atom": -0.103, "structure_is_from": "our own calculations"}, {"formula": "Ag", "share_of_atoms": 0.056}], "energy_above_that_mixture_meV_per_atom": 71}, "structure": {"cell": {"a": 7.632, "c": 5.266}, "sites": [["Ag", "2d", "1/3", "2/3", 0.3107], ["Ni", "1a", 0, 0, 0], ["Ni", "3e", 0.5, 0, 0], ["Te", "6i", 0.1748, 0.8252, 0.7674]], "relaxed_in": "r²SCAN", "before_relaxation": {"source": "a calculated one from the Alexandria database", "space_group": "P-3m1", "cell": {"a": 7.69, "c": 5.228}, "sites": [["Ag", "2d", "1/3", "2/3", 0.3153], ["Ni", "1a", 0, 0, 0], ["Ni", "3e", 0.5, 0, 0], ["Te", "6i", 0.1746, 0.8254, 0.7649]]}}, "notes_on_the_results": {"notes": ["Through its 3 Te, Ag shares edges with 3 Ni, and corners with 3 Ni. Through its 6 Te, Ni1 shares edges with 6 Ni, and corners with 6 Ag. Through its 4 Te, Ni2 shares edges with 2 Ag and 2 Ni, and corners with 4 Ni (Ni–Te–Ni 101°).", "No lower state came from starting with parallel or opposed spins.", "It has no gap, as the valence and conduction bands overlap, by at least 0.43 eV.", "With spin–orbit coupling it has no gap, as the valence and conduction bands overlap by at least 0.43 eV. Without it there is none, as they overlap by at least 0.43 eV. The two overlaps come from different k-points, so a change in them needn't all be the coupling's."]}, "run_times": {"relaxation_and_ground_state": ["The learned potential PET-OMat, first guess at the structure, which DFT may not use (12 atoms): 7 s on 4 vCPUs (AMD EPYC).", "r²SCAN single point, 8 runs (12 atoms): from 11 s (175 k-points, light settings) to 29 s (175 k-points, spin-polarised, light settings) on 4 vCPUs (Intel Xeon), summing to 2.7 min.", "r²SCAN single point, 4 runs: from 12 s (12 atoms, 480 k-points) to 80 s (24 atoms, 144 k-points, spin-polarised, light settings) on 16 vCPUs (Intel Xeon), summing to 2.7 min.", "r²SCAN relaxation (12 atoms, 175 k-points, 5 steps): 9 s on 16 vCPUs (Intel Xeon).", "r²SCAN single point with band energies, 2 runs (12 atoms, 200 k-points): 12 s (bands at 132 k-points) and 26 s (bands at 376 k-points) on 16 vCPUs (Intel Xeon).", "r²SCAN single point with band energies, 2 runs (12 atoms, 200 k-points): 14 s (bands at 15 k-points) and 15 s (bands at 9 k-points) on 4 vCPUs (Intel Xeon).", "r²SCAN single point with density of states (12 atoms, 72 k-points, 576-point k-mesh for the density of states): 9 s on 16 vCPUs (Intel Xeon).", "r²SCAN+SOC single point with density of states (12 atoms, 72 k-points, 576-point k-mesh for the density of states): 29 s on 16 vCPUs (Intel Xeon).", "r²SCAN+SOC single point with band energies (12 atoms, 72 k-points, bands at 10 k-points): 17 s on 16 vCPUs (Intel Xeon).", "Together these used 84 vCPU-minutes."]}}